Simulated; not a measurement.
{"formula": "Mg4PdAg2Au", "space_group": "R-3m", "property": "Mössbauer parameters", "of": {"nucleus": "197Au"}, "method": {"name": "r²SCAN", "program": "dft", "known_error": "Those of linear gold(I) were 11 to 38% too small, and those of square-planar gold(III) up to 1.9 mm/s off, most of all where the measured one is near zero."}, "notes": ["Spin–orbit coupling is left out, which can move the gradients at and beside Au. In our tests it moved some heavy elements' by next to nothing, and Bi's in Bi₂Se₃ by over half.", "The line was fitted to shifts from −1.47 to +2.45 mm/s, so one outside that range may be further off."], "structure": {"cell": {"a": 4.6, "c": 22.6}, "sites": [["Mg", "6c", 0, 0, 0.1242], ["Mg", "6c", 0, 0, 0.3743], ["Pd", "3a", 0, 0, 0], ["Ag", "6c", 0, 0, 0.2522], ["Au", "3b", 0, 0, 0.5]], "relaxed_in": "r²SCAN", "starting_structure": "a calculated one from the Alexandria database"}, "values": {"sites": {"Au": {"isomer_shift_mm_per_s": null, "quadrupole_splitting_mm_per_s": 0.29, "Vzz_1e21_V_per_m2": 2.73, "asymmetry": 0, "Vzz_axis": "along c (towards a neighbouring Mg)"}}}, "ground_state": {"method": "r²SCAN", "program": "dft", "energy_above_hull_meV_per_atom": 0, "magnetic_order": "none"}, "notes_on_the_results": {"notes": ["The parameters are for atoms at rest. Velocities are for the γ ray of 77.3 keV. The splitting has the sign of eQVzz, for the ground level's tabulated quadrupole moment Q of +547 mb (Stone, IAEA, INDC(NDS)-0833, 2021).", "At Au the isomer shift comes out as +4.81 mm/s.", "By Löwdin's projections in the DFT code, Au's d orbitals hold 9.83 electrons, and dxy + dx²−y² − (dxz + dyz)/2 − dz² is 0.00, with z along the axis of Vzz. These counts move charge from anions to cations, so they compare only between sites with like neighbours, and to about 0.03 electron. A positive imbalance makes Vzz more positive, but uneven p orbitals, which aren't counted, often outweigh it.", "The isomer shift is against a source in Pt, from the density at the nucleus by a straight line that is fitted to the measured shifts of 12 sites. It misses those by nearly a fifth of their range, so the shift isn't given as a value."]}, "run_times": {"this_property": ["r²SCAN single point with electric field gradients (8 atoms, 2,916 k-points): 1.8 min on 4 vCPUs (Intel Xeon).", "r²SCAN single point with electric field gradients on a coarser k-mesh as a check (8 atoms, 1,372 k-points): 46 s on 4 vCPUs (Intel Xeon).", "r²SCAN single point (8 atoms, 864 k-points): 22 s on 4 vCPUs (AMD EPYC).", "Together these used 12 vCPU-minutes."]}}